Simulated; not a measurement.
{"formula": "CsCaCl3", "space_group": "Pm-3m", "property": "relaxed structure and ground state", "method": {"name": "SCAN", "program": "VASP 6.6.1", "in_general": "The crystal is relaxed with density functional theory in VASP, a plane-wave PAW code, using SCAN, a meta-GGA functional, with spin. DFT starts from a learned potential's guess (PET-MAD or PET-OMat) where that lies near the starting structure, and from the starting structure too where the guess goes far. A few collinear magnetic orders are tried wherever a moment survives, and the relaxation keeps the starting symmetry unless such an order lowers it. All this is at 0 K, for perfectly ordered crystals, without zero-point energy, spin–orbit coupling, a Hubbard U or long-range dispersion forces. VASP gives the energies, forces and stresses, and our own optimiser moves the atoms and the cell, with the stress corrected for the finite cutoff."}, "values": {"volume_Å3_per_atom": 31.38, "density_g_per_cm3": 2.96, "formation_energy_eV_per_atom": -2.637, "band_gap_eV": 6.15, "least_direct_gap_eV": 6.37, "magnetic_order": "none"}, "structure": {"cell": {"a": 5.394}, "sites": [["Cs", "1a", 0, 0, 0], ["Ca", "1b", 0.5, 0.5, 0.5], ["Cl", "3c", 0, 0.5, 0.5]], "relaxed_in": "SCAN", "starting_structure": "the ideal cubic perovskite, at the Materials Project's calculated volume", "before_relaxation": {"space_group": "Pm-3m", "cell": {"a": 5.418}, "sites": [["Cs", "1a", 0, 0, 0], ["Ca", "1b", 0.5, 0.5, 0.5], ["Cl", "3c", 0, 0.5, 0.5]]}}, "notes_on_the_results": {"notes": ["Relaxed CsCaCl₃: space group Pm-3m, 5 atoms in the primitive cell, 31.38 Å³ per atom, 2.96 g/cm³", "Neighbours: Cs has 12 Cl at 3.81 Å [CsCl₁₂ cuboctahedron]. Ca has 6 Cl at 2.70 Å [CaCl₆ octahedron]. Cl has 2 Ca at 2.70 Å (180° apart) and 4 Cs at 3.81 Å.", "Formation energy: −2.637 eV per atom, from bcc Cs (space group Im-3m), fcc Ca (space group Fm-3m) and Cl₂ molecules.", "Magnetism: no moments survive from a start with parallel spins.", "Band gap (SCAN): 6.15 eV, indirect, from R to Γ. The least direct gap is 6.37 eV, at Γ."]}, "run_times": {"this_calculation": ["The learned potential PET-MAD, first guess at the structure, which DFT may not use (5 atoms): 10 s on 4 vCPUs (AMD EPYC).", "VASP, SCAN single point, 2 runs (5 atoms): 41 s (128 k-points) and 44 s (32 k-points, spin-polarised, light settings) on 4 vCPUs (AMD EPYC).", "The learned potential PET-OMat, finite-difference Hessian to precondition DFT's relaxation (5 atoms): 13 s on 4 vCPUs (AMD EPYC).", "VASP, SCAN relaxation (5 atoms, 32 k-points, 3 steps): 83 s on 4 vCPUs (AMD EPYC).", "VASP, SCAN single point with band energies (5 atoms, 54 k-points, bands at 46 k-points): 2.0 min on 4 vCPUs (AMD EPYC).", "Together these used 21 vCPU-minutes."]}}